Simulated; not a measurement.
{"formula": "C16H19FO", "space_group": "P2_1", "property": "electric field gradients and quadrupole couplings", "method": {"name": "r²SCAN+rVV10", "program": "dft", "known_error": "In our tests on 74 crystals, 83 quadrupole couplings of various elements lay typically 10% from the measured ones, and within 25% four times in five, though small ones can be far off."}, "notes": ["The gradients are for atoms at rest. Vzz is the tensor's principal value of largest size. A coupling is the size of eQVzz/h, for the isotope's tabulated quadrupole moment Q (Stone, IAEA, INDC(NDS)-0833, 2021). A site's number counts its element's sites in the structure's order.", "Our tests had no ²H. Where water or a CH₃, NH₃ or NH₄ group turns, a measured coupling is an average, and can be far smaller.", "The remaining notes are on the crystal's structure and ground state.", "In a crystal of molecules, the gap in r²SCAN+rVV10 was typically 35 to 45% narrower than by G₀W₀ in our tests."], "caution": "Some of these results are doubtful; see the notes after them.", "structure": {"cell": {"a": 8.705, "b": 7.649, "c": 9.803, "beta": 111.4}, "sites": [["C", "2a", 0.0248, 0, 0.1503], ["C", "2a", 0.0287, 0.6357, 0.7835], ["C", "2a", 0.0576, 0.3096, 0.2365], ["C", "2a", 0.0565, 0.3402, 0.8764], ["C", "2a", 0.1126, 0.7701, 0.5054], ["C", "2a", 0.166, 0.6096, 0.7418], ["C", "2a", 0.1917, 0.3146, 0.8366], ["C", "2a", 0.2213, 0.7573, 0.6683], ["C", "2a", 0.247, 0.4474, 0.7679], ["C", "2a", 0.3551, 0.7294, 0.12], ["C", "2a", 0.4018, 0.4106, 0.7343], ["C", "2a", 0.4056, 0.2334, 0.6591], ["C", "2a", 0.4033, 0.7386, 0.6897], ["C", "2a", 0.4125, 0.6758, 0.2804], ["C", "2a", 0.4357, 0.5591, 0.6444], ["C", "2a", 0.4483, 0.8942, 0.1187], ["H", "2a", -0.0175, 0.7826, 0.4891], ["H", "2a", 0.0249, 0.9116, 0.8292], ["H", "2a", 0.0153, 0.235, 0.9289], ["H", "2a", 0.101, 0.3546, 0.35], ["H", "2a", 0.1314, 0.0209, 0.12], ["H", "2a", 0.1235, 0.6535, 0.4452], ["H", "2a", 0.1637, 0.3015, 0.2029], ["H", "2a", 0.1467, 0.8834, 0.4545], ["H", "2a", 0.2081, 0.8795, 0.7212], ["H", "2a", 0.223, 0.7463, 0.0625], ["H", "2a", 0.2559, 0.1906, 0.8614], ["H", "2a", 0.3316, 0.1369, 0.6899], ["H", "2a", 0.3418, 0.7457, 0.3351], ["H", "2a", 0.3551, 0.2441, 0.5398], ["H", "2a", 0.3631, 0.5357, 0.5286], ["H", "2a", 0.3966, 0.6339, 0.057], ["H", "2a", 0.3982, 0.5361, 0.2938], ["H", "2a", 0.4352, 0.8342, 0.6213], ["H", "2a", 0.4817, 0.7612, 0.8043], ["O", "2a", 0.4153, 0.998, 0.0188], ["F", "2a", 0.3975, 0.0503, 0.3446]], "relaxed_in": "r²SCAN+rVV10", "starting_structure": "a measured one from the Crystallography Open Database"}, "values": {"sites": {"C1": {"Vzz_1e21_V_per_m2": 2.7, "asymmetry": 0.24}, "C2": {"Vzz_1e21_V_per_m2": 2.62, "asymmetry": 0.42}, "C3": {"Vzz_1e21_V_per_m2": 0.62, "asymmetry": 0.8}, "C4": {"Vzz_1e21_V_per_m2": 2.89, "asymmetry": 0.22}, "C5": {"Vzz_1e21_V_per_m2": 0.75, "asymmetry": 0.32}, "C6": {"Vzz_1e21_V_per_m2": 2.44, "asymmetry": 0.18}, "C7": {"Vzz_1e21_V_per_m2": 2.85, "asymmetry": 0.12}, "C8": {"Vzz_1e21_V_per_m2": -0.63, "asymmetry": 0.34}, "C9": {"Vzz_1e21_V_per_m2": 2.1, "asymmetry": 0.84}, "C10": {"Vzz_1e21_V_per_m2": 0.59, "asymmetry": 0.76}, "C11": {"Vzz_1e21_V_per_m2": -0.22, "asymmetry": 0.69}, "C12": {"Vzz_1e21_V_per_m2": 0.95, "asymmetry": 0.82}, "C13": {"Vzz_1e21_V_per_m2": -0.56, "asymmetry": 0.38}, "C14": {"Vzz_1e21_V_per_m2": -0.84, "asymmetry": 0.81}, "C15": {"Vzz_1e21_V_per_m2": 5.57, "asymmetry": 0.22}, "C16": {"Vzz_1e21_V_per_m2": 5.46, "asymmetry": 0.12}, "H1": {"Vzz_1e21_V_per_m2": 2.86, "asymmetry": 0.03, "isotope": "2H", "quadrupole_coupling_size_MHz": 0.198, "highest_NQR_line_MHz": 0.15}, "H2": {"Vzz_1e21_V_per_m2": 2.75, "asymmetry": 0.02, "isotope": "2H", "quadrupole_coupling_size_MHz": 0.19, "highest_NQR_line_MHz": 0.144}, "H3": {"Vzz_1e21_V_per_m2": 2.89, "asymmetry": 0.07, "isotope": "2H", "quadrupole_coupling_size_MHz": 0.2, "highest_NQR_line_MHz": 0.153}, "H4": {"Vzz_1e21_V_per_m2": 2.83, "asymmetry": 0.03, "isotope": "2H", "quadrupole_coupling_size_MHz": 0.196, "highest_NQR_line_MHz": 0.148}, "H5": {"Vzz_1e21_V_per_m2": 2.87, "asymmetry": 0.07, "isotope": "2H", "quadrupole_coupling_size_MHz": 0.198, "highest_NQR_line_MHz": 0.152}, "H6": {"Vzz_1e21_V_per_m2": 2.83, "asymmetry": 0.03, "isotope": "2H", "quadrupole_coupling_size_MHz": 0.195, "highest_NQR_line_MHz": 0.148}, "H7": {"Vzz_1e21_V_per_m2": 2.81, "asymmetry": 0.05, "isotope": "2H", "quadrupole_coupling_size_MHz": 0.194, "highest_NQR_line_MHz": 0.148}, "H8": {"Vzz_1e21_V_per_m2": 2.76, "asymmetry": 0.02, "isotope": "2H", "quadrupole_coupling_size_MHz": 0.191, "highest_NQR_line_MHz": 0.144}, "H9": {"Vzz_1e21_V_per_m2": 2.69, "asymmetry": 0.03, "isotope": "2H", "quadrupole_coupling_size_MHz": 0.186, "highest_NQR_line_MHz": 0.141}, "H10": {"Vzz_1e21_V_per_m2": 2.86, "asymmetry": 0.03, "isotope": "2H", "quadrupole_coupling_size_MHz": 0.197, "highest_NQR_line_MHz": 0.15}, "H11": {"Vzz_1e21_V_per_m2": 2.8, "asymmetry": 0.08, "isotope": "2H", "quadrupole_coupling_size_MHz": 0.194, "highest_NQR_line_MHz": 0.149}, "H12": {"Vzz_1e21_V_per_m2": 2.76, "asymmetry": 0.02, "isotope": "2H", "quadrupole_coupling_size_MHz": 0.191, "highest_NQR_line_MHz": 0.144}, "H13": {"Vzz_1e21_V_per_m2": 2.75, "asymmetry": 0.01, "isotope": "2H", "quadrupole_coupling_size_MHz": 0.19, "highest_NQR_line_MHz": 0.143}, "H14": {"Vzz_1e21_V_per_m2": 2.75, "asymmetry": 0.02, "isotope": "2H", "quadrupole_coupling_size_MHz": 0.19, "highest_NQR_line_MHz": 0.144}, "H15": {"Vzz_1e21_V_per_m2": 2.63, "asymmetry": 0.06, "isotope": "2H", "quadrupole_coupling_size_MHz": 0.182, "highest_NQR_line_MHz": 0.139}, "H16": {"Vzz_1e21_V_per_m2": 2.56, "asymmetry": 0.02, "isotope": "2H", "quadrupole_coupling_size_MHz": 0.177, "highest_NQR_line_MHz": 0.134}, "H17": {"Vzz_1e21_V_per_m2": 2.83, "asymmetry": 0.0, "isotope": "2H", "quadrupole_coupling_size_MHz": 0.196, "highest_NQR_line_MHz": 0.147}, "H18": {"Vzz_1e21_V_per_m2": 2.73, "asymmetry": 0.01, "isotope": "2H", "quadrupole_coupling_size_MHz": 0.189, "highest_NQR_line_MHz": 0.142}, "H19": {"Vzz_1e21_V_per_m2": 2.68, "asymmetry": 0.01, "isotope": "2H", "quadrupole_coupling_size_MHz": 0.185, "highest_NQR_line_MHz": 0.14}, "O": {"Vzz_1e21_V_per_m2": -16.8, "asymmetry": 0.31, "Vzz_axis": "at 89° to its shortest bond (to C)", "isotope": "17O", "quadrupole_coupling_size_MHz": 10.4, "highest_NQR_line_MHz": 3.07}, "F": {"Vzz_1e21_V_per_m2": 27.6, "asymmetry": 0.02}}}, "ground_state": {"method": "r²SCAN+rVV10", "program": "dft", "energy_above_hull_meV_per_atom": 132, "magnetic_order": "none"}, "notes_on_the_results": {"notes": ["By Löwdin's projections, O's p orbital along the axis of Vzz holds 1.84 electrons, and the two across it 1.45 each on average. These counts move charge from anions to cations, so they compare only between sites with like neighbours, and to about 0.03 electron. In our tests such counts followed large changes of a gradient, but not always those of about 10%.", "Where the asymmetry is near 1, Vzz's sign and axis say little.", "The remaining notes are on the crystal's structure and ground state.", "Its volume ends 6% smaller than in the measured structure from which it began. The calculation leaves out thermal and zero-point expansion."]}, "run_times": {"this_property": ["r²SCAN+rVV10 single point with electric field gradients (74 atoms, 72 k-points): 33 s on 16 vCPUs (AMD EPYC).", "r²SCAN+rVV10 single point (74 atoms, 72 k-points): 31 s on 16 vCPUs (AMD EPYC).", "Together these used 17 vCPU-minutes."]}}